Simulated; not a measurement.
{"formula": "La3CoAl2O9", "space_group": "P-3m1", "property": "spin–orbit splittings at the band edges", "method": {"name": "r²SCAN with spin–orbit coupling", "program": "dft", "known_error": "In our tests on 11 semiconductors with no atom heavier than tellurium, r²SCAN's split-off energies were typically 5% under the measured ones (in Carrier and Wei, arXiv:cond-mat/0403409), while its gaps are usually too narrow, and its spin splittings have had only one test against measurement (Sakano et al., arXiv:1205.3005)."}, "notes": ["The bands, and so the gap, were made self-consistent with spin–orbit coupling, with no atom moved.", "The crystal has an inversion, which with time reversal keeps every level twofold, so no band's spins are split.", "The remaining notes are on the crystal's structure and ground state.", "In a compound of low-spin Fe, Co or Ni without moments, the gap in r²SCAN+U can be too wide as well as too narrow."], "structure": {"cell": {"a": 5.355, "c": 6.561}, "sites": [["La", "1a", 0, 0, 0], ["La", "2d", "1/3", "2/3", 0.3386], ["Co", "1b", 0, 0, 0.5], ["Al", "2d", "1/3", "2/3", 0.8378], ["O", "3e", 0.5, 0, 0], ["O", "6i", 0.1676, 0.8324, 0.6678]], "relaxed_in": "r²SCAN+U (U = 2.3 eV on Co)", "starting_structure": "a calculated one from the Alexandria database"}, "values": {"r²SCAN_gap_without_the_coupling_eV": 2.11, "r²SCAN_gap_with_the_coupling_eV": 2.1, "valence_top_at": "L", "conduction_bottom_at": "L", "valence_spin_splitting_meV": 0, "valence_spin_splitting_coefficient_α_eV_Å": 0, "conduction_spin_splitting_meV": 0, "conduction_spin_splitting_coefficient_α_eV_Å": 0}, "ground_state": {"method": "r²SCAN+U", "program": "dft", "energy_above_hull_meV_per_atom": 3, "magnetic_order": "none"}, "notes_on_the_results": {"notes": ["Without the coupling, neither edge is a threefold level that lies clear of the other bands, so no split-off energy is given."]}, "run_times": {"this_property": ["r²SCAN single point, 2 runs (15 atoms): 8 s (72 k-points) and 11 s (288 k-points) on 4 vCPUs (AMD EPYC).", "r²SCAN single point with band energies, 3 runs (15 atoms, 72 k-points): from 13 s (bands at 45 k-points) to 15 s (bands at 78 k-points) on 4 vCPUs (AMD EPYC), summing to 42 s.", "r²SCAN+SOC single point with band energies (15 atoms, 72 k-points, with a search for the band edges over many further k-points): 12 s on 16 vCPUs (AMD EPYC).", "Together these used 7.3 vCPU-minutes."]}}